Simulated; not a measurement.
{"series": "The resistivity of foreign atoms between the sites of Zr2Si", "what_changes": "the foreign element", "about": "These values are gathered from the members' own records, and the series may have further members that aren't given here. A pair of members is compared in the methods that have both. The methods disagree on it if two put it in opposite orders, each by more than any stated margin, and it's otherwise too close to tell if one is within that margin. Signs are counted likewise. A percentage is null where the mean size is within the margin. Agreement between methods doesn't show that they're right.", "quantities": [{"quantity": "the added resistivity in the dilute limit, in µΩ·cm per at.%, as a mean over directions", "methods_and_checks": ["The cold residual resistivity of a lone relaxed defect, by plane-wave PAW DFT, with no spin–orbit coupling. This method passed its lab check on elemental metals. The main method differed from the measured residual resistivities of 67 solutes and vacancies, in 12 elemental metals, by 30% on average, where our limit for passing is 35%. The 6 vacancies were off by a factor of 1.6 on average (5 too high), and the 12 solutes in cobalt by a factor of 1.6 on average (11 too low). The worst was a magnetic solute, too low by a factor of 4.9 in r²SCAN, but within a quarter in three other functionals. The main method differed from 6 less certain values, among them Ru's only two, by a factor of 2.3 on average. We found no measurement for Rh, Ir or a compound."], "members": [{"member": "C", "r²SCAN": 39.0, "PBEsol": 34.1, "RPBE": 35.0, "LAK": 46.6}, {"member": "N", "r²SCAN": 49.7, "PBEsol": 45.7, "RPBE": 46.5, "LAK": 57.0}, {"member": "O", "r²SCAN": 31.5, "PBEsol": 29.9, "RPBE": 31.6, "LAK": 34.8}, {"member": "Cl", "r²SCAN": 46.5, "PBEsol": 44.8, "RPBE": 43.7, "LAK": 46.8}], "agreement": {"margin": 0.1, "all methods": {"on_each_member's_sign": {"agree": 4, "disagree": 0}, "on_each_pair's_order": {"agree": 6, "disagree": 0}}, "PBEsol against r²SCAN": {"on_each_member's_sign": {"agree": 4, "disagree": 0}, "on_each_pair's_order": {"agree": 6, "disagree": 0}, "mean_difference": -3.05, "mean_absolute_difference_as_percent_of_the_mean_size": 7.3, "mean_absolute_difference_in_changes_between_members_as_percent_of_their_mean_size": 19.6}, "RPBE against r²SCAN": {"on_each_member's_sign": {"agree": 4, "disagree": 0}, "on_each_pair's_order": {"agree": 6, "disagree": 0}, "mean_difference": -2.47, "mean_absolute_difference_as_percent_of_the_mean_size": 6.1, "mean_absolute_difference_in_changes_between_members_as_percent_of_their_mean_size": 20.5}, "LAK against r²SCAN": {"on_each_member's_sign": {"agree": 4, "disagree": 0}, "on_each_pair's_order": {"agree": 6, "disagree": 0}, "mean_difference": 4.62, "mean_absolute_difference_as_percent_of_the_mean_size": 11.1, "mean_absolute_difference_in_changes_between_members_as_percent_of_their_mean_size": 41.7}}}]}